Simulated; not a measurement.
{"formula": "MnRh4Ir", "space_group": "Cmmm", "property": "Mössbauer parameters", "of": {"nucleus": "193Ir"}, "method": {"name": "r²SCAN", "program": "dft", "known_error": "These runs use the DFT code's usual PAW data, as the ground state did."}, "notes": ["The hyperfine field rests on the calculated magnetic order, leaves out its orbital and dipolar parts, which can be as large, and isn't given as a value. It has hardly been tested at this nucleus, and may be several times off.", "Spin–orbit coupling is left out, which can move the gradients at and beside Ir. In our tests it moved some heavy elements' by next to nothing, and Bi's in Bi₂Se₃ by over half.", "The gradients are those of the magnetic state, whose order, uneven filling of the orbitals or slight distortion can give a site a gradient or an asymmetry that the structure's symmetry forbids.", "The remaining notes are on the crystal's structure and ground state.", "r²SCAN can give a metal moments that are too large, or that the real one lacks, and can choose the wrong order."], "values": {"sites": {"Ir": {"isomer_shift_mm_per_s": 0.79, "quadrupole_splitting_mm_per_s": -0.98, "Vzz_1e21_V_per_m2": -6.32, "asymmetry": 0.22, "Vzz_axis": "along b", "contact_hyperfine_field_T": null}}}, "structure": {"cell": {"a": 3.799, "b": 11.443, "c": 3.793}, "sites": [["Mn", "2a", 0, 0, 0], ["Rh", "4i", 0, 0.3331, 0], ["Rh", "4j", 0, 0.1653, 0.5], ["Ir", "2c", 0.5, 0, 0.5]], "relaxed_in": "r²SCAN", "starting_structure": "a calculated one from the Alexandria database"}, "ground_state": {"method": "r²SCAN", "program": "dft", "energy_above_hull_meV_per_atom": 14, "magnetic_order": "ferromagnetic"}, "notes_on_the_results": {"notes": ["The parameters are for atoms at rest. Velocities are for the γ ray of 73 keV. The splitting has the sign of eQVzz, for the ground level's tabulated quadrupole moment Q of +751 mb (Stone, IAEA, INDC(NDS)-0833, 2021).", "At Ir the calculation gives a contact hyperfine field of −55.4 T, counted as positive along the crystal's net spin moment.", "By Löwdin's projections in the DFT code, Ir's d orbitals hold 7.91 electrons, and dxy + dx²−y² − (dxz + dyz)/2 − dz² is +0.08, with z along the axis of Vzz. These counts move charge from anions to cations, so they compare only between sites with like neighbours, and to about 0.03 electron. A positive imbalance makes Vzz more positive, but uneven p orbitals, which aren't counted, often outweigh it.", "The isomer shift is against Ir metal, from the density at the nucleus by a straight line that is fitted to the measured shifts of 7 sites. So few sites make the known error itself unsure, and five of them are complex ions, which we calculated in salts of our own choice."]}, "run_times": {"this_property": ["r²SCAN single point with electric field gradients (6 atoms, 4,500 k-points, spin-polarised): 57 s on 16 vCPUs (Intel Xeon).", "r²SCAN single point with electric field gradients on a coarser k-mesh as a check (6 atoms, 2,304 k-points, spin-polarised): 3.6 min on 4 vCPUs (Intel Xeon).", "r²SCAN single point (6 atoms, 972 k-points, spin-polarised): 94 s on 4 vCPUs (AMD EPYC).", "Together these used 36 vCPU-minutes."]}}